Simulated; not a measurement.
{"formula": "K3(B12H12)Br", "space_group": "R-3m", "property": "spin–orbit splittings at the band edges", "method": {"name": "r²SCAN with spin–orbit coupling", "program": "dft", "known_error": "In our tests on 11 semiconductors with no atom heavier than tellurium, r²SCAN's split-off energies were typically 5% under the measured ones (in Carrier and Wei, arXiv:cond-mat/0403409), while its gaps are usually too narrow, and its spin splittings have had only one test against measurement (Sakano et al., arXiv:1205.3005)."}, "notes": ["The bands, and so the gap, were made self-consistent with spin–orbit coupling, with no atom moved.", "The crystal has an inversion, which with time reversal keeps every level twofold, so no band's spins are split.", "Coordinates of k are in the reciprocal axes of the conventional cell.", "The remaining notes are on the crystal's structure and ground state.", "The gap in r²SCAN is typically 20 to 30% too narrow, by our tests."], "values": {"r²SCAN_gap_without_the_coupling_eV": 5.5, "r²SCAN_gap_with_the_coupling_eV": 5.41, "valence_top_at": "zone-boundary point k = (0.5, 0, 0.5)", "conduction_bottom_at": "Γ", "valence_spin_splitting_meV": 0, "valence_spin_splitting_coefficient_α_eV_Å": 0, "conduction_spin_splitting_meV": 0, "conduction_spin_splitting_coefficient_α_eV_Å": 0}, "structure": {"cell": {"a": 9.975, "c": 11.077}, "sites": [["K", "9d", 0.5, 0, 0.5], ["B", "18h", 0.0591, 0.9409, 0.379], ["B", "18h", 0.0959, 0.9041, 0.5289], ["H", "18h", 0.1006, 0.8994, 0.293], ["H", "18h", 0.1638, 0.8362, 0.5513], ["Br", "3a", 0, 0, 0]], "relaxed_in": "r²SCAN", "starting_structure": "a calculated one from the Materials Project"}, "ground_state": {"method": "r²SCAN", "program": "dft", "energy_above_hull_meV_per_atom": 4, "magnetic_order": "none"}, "notes_on_the_results": {"notes": ["Without the coupling, the valence edge at the zone-boundary point k = (0.5, 0, 0.5) has three levels within 283 meV. With it, the second pair of levels there lies 143 meV lower than the first, and the third 477 meV lower. The closest fit to one threefold level has a split-off energy of 338 meV. That doesn't count as a value, since without the coupling another level lies only 298 meV beyond them, and may be among those pairs.", "Without the coupling, the conduction edge isn't a threefold level that lies clear of the other bands, so it gets no split-off energy."]}, "run_times": {"this_property": ["r²SCAN+SOC single point with band energies (28 atoms, 32 k-points, with a search for the band edges over many further k-points): 10 s on 16 vCPUs (AMD EPYC)."]}}